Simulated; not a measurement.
{"formula": "Ga7AlAs8", "space_group": "F-43m", "property": "Bader charges", "method": {"name": "r²SCAN, with Bader's analysis of the density", "program": "our DFT code", "known_error": "In our tests on over 100 crystals, our DFT code's and VASP's mean charges of an element differed by 0.01 e in the median, and by about 0.3 e at most, in perchlorates, where our DFT code's match a calculation with all the electrons."}, "notes": ["Sites are numbered by element in the order of the structure's list, and are given only where an element's atoms differ by 0.05 e or more.", "A Bader charge is not an oxidation state: in a salt it's usually smaller, and in an alloy it also counts how the atoms share the space.", "Our own script averages the atoms' charges, and gives any maximum of the density on a bond between two like atoms of a non-metal or metalloid to those atoms."], "values": {"mean_charges_e": {"Ga": 0.77, "Al": 2.08, "As": -0.93}, "charges_of_unlike_sites_e": {"As1": -1.1, "As2": -0.76}, "mean_basin_volumes_Å3": {"Ga": 16.7, "Al": 7.4, "As": 30.0}}, "structure": {"cell": {"a": 11.337}, "sites": [["Ga", "4a", 0, 0, 0], ["Ga", "24g", 0.0002, 0.25, 0.25], ["Al", "4b", 0.5, 0.5, 0.5], ["As", "16e", 0.3751, 0.3751, 0.3751], ["As", "16e", 0.875, 0.875, 0.875]], "relaxed_in": "r²SCAN", "starting_structure": "an ordered model of a disordered alloy, made by putting other elements into a structure from the Materials Project or the Crystallography Open Database and relaxing it with the learned potential PET-OMat"}, "ground_state": {"method": "r²SCAN", "program": "our DFT code", "energy_above_hull_meV_per_atom": 1, "magnetic_order": "none"}, "notes_on_the_results": {"notes": ["The remaining notes are on the crystal's structure and ground state.", "At its size, the gap in r²SCAN is typically 20 to 40% too narrow, by our tests, and can be under half the real one."]}, "run_times": {"this_property": ["Our DFT code, r²SCAN single point with Bader charges (16 atoms, 5×5×5 k-mesh): 30 s on 4 vCPUs (Intel Xeon)."]}}